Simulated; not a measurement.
{"formula": "CaVF5", "space_group": "P2_1/c", "property": "orbital make-up of the electronic states", "method": {"name": "r²SCAN+U (U = 1 eV on V), with Löwdin's projections of the states", "program": "our DFT code", "known_error": "In our tests on eleven compounds of Cr to Ni, VASP's U, which acts on other orbitals than our DFT code's, gave the d states 1 to 9 points more of the valence edge, in one made the lowest empty state another band's, and moved the d states' centre up by up to 0.4 eV and the anion's p down by up to 0.6 in the five where those were compared, while another choice of orbitals often changes a share by 10 to 60% of itself."}, "notes": ["Our DFT code projects the states on free atoms' orbitals, made orthogonal by Löwdin's method, and our own script averages over energy, so counts and shares are approximate.", "A shell's centre is the mean energy of the middle 80% of its filled states, over all its element's atoms, and its marks are the means around their 10% and 90% points. Its count includes its share of the bonds, so a formally empty shell has one too.", "What a shell has below the lowest energy that is counted, as in the 2s bands of N, O and F, is left out, so its count can be short.", "Energies are from the valence-band top, and states are counted down to −12 eV. A shell may have gaps between its marks, so its centre is a mean and needn't be a level. Weight in a distant band can pull a mark far out, and the centre too.", "The U lowers the filled states of the shell that it acts on and raises the empty ones, so these figures depend on its size.", "The shares of the highest filled and the lowest empty state are means over any states that are degenerate with them. Those within 0.3 eV can differ, since a flatter band nearby can outweigh that state.", "The rest of the states lies in shells that aren't named, such as most elements' outer s, or in no orbital, as between the atoms. Most metals' empty p shells aren't projected on, so their neighbours' counts and shares take in part of that weight.", "The empty d shell of Ca is projected on for the shares, and not for the counts.", "The d shell of Ca is wide enough to take in part of the neighbours' states, so its weight in the filled states can be too high.", "The remaining notes are on the crystal's structure and ground state.", "In our tests on five chlorides and bromides, the gap in r²SCAN with a U was up to 1.5 eV too narrow. We have tested no fluoride, whose gap may be several eV too narrow.", "r²SCAN+U can choose the wrong magnetic order, or give one to a crystal that really has none."], "caution": "The crystal's structure or ground state is in some doubt; see the notes after the results.", "values": {"filled_shells": {"V 3d": {"electrons_per_atom": 2.9, "centre_eV": -2.26, "lower_mark_eV": -6.0, "upper_mark_eV": 0.0}, "F 2p": {"electrons_per_atom": 5.7, "centre_eV": -4.69, "lower_mark_eV": -6.0, "upper_mark_eV": -3.6}}, "shares_within_0.3_eV_of_the_valence_band_top_percent": {"V 3d": 82, "F 2p": 16, "the rest": 1}, "shares_within_0.3_eV_of_the_conduction_band_bottom_percent": {"V 3d": 86, "F 2p": 11, "Ca 3d": 1, "the rest": 1}, "shares_of_the_highest_filled_state_percent": {"V 3d": 81, "F 2p": 17, "the rest": 1}, "shares_of_the_lowest_empty_state_percent": {"V 3d": 86, "F 2p": 11, "Ca 3d": 1, "the rest": 2}}, "structure": {"cell": {"a": 5.447, "b": 10.133, "c": 7.644, "beta": 110.15}, "sites": [["Ca", "4e", 0.0357, 0.0208, 0.2569], ["V", "4e", 0.3892, 0.2467, 0.5995], ["F", "4e", 0.0984, 0.1219, 0.5562], ["F", "4e", 0.1395, 0.1128, 0.0002], ["F", "4e", 0.3258, 0.6396, 0.3627], ["F", "4e", 0.3553, 0.1934, 0.3403], ["F", "4e", 0.389, 0.6023, 0.803]], "relaxed_in": "r²SCAN+U (U = 1 eV on V)", "starting_structure": "a calculated one from the Alexandria database"}, "ground_state": {"method": "r²SCAN+U", "program": "our DFT code", "energy_above_hull_meV_per_atom": 0, "magnetic_order": "antiferromagnetic"}, "notes_on_the_results": {"notes": ["The remaining notes are on the crystal's structure and ground state.", "The electrons with a U may settle in several states, and this is the lowest that a search found in this cell."]}, "run_times": {"this_property": ["Our DFT code, r²SCAN+U single point with density of states, 2 runs (28 atoms, 60 k-points, 528-point k-mesh for the density of states, spin-polarised): 3.5 to 4.5 min each on 16 vCPUs (AMD EPYC).", "Of these, the runs added for the analysis of the shells (methods run: r²SCAN+U) used 55 vCPU-minutes.", "Of these, the runs added for the analysis of the band edges (methods run: r²SCAN+U) used 71 vCPU-minutes.", "A calculation may also rest on runs that weren't added for it."]}}